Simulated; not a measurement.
{"formula": "CeOsSi3", "space_group": "I4mm", "property": "electric field gradients and quadrupole couplings", "method": {"name": "r²SCAN", "program": "dft", "known_error": "These runs use the DFT code's usual PAW data, as the ground state did."}, "notes": ["The gradients are for atoms at rest. Vzz is the tensor's principal value of largest size. A coupling is the size of eQVzz/h, for the isotope's tabulated quadrupole moment Q (Stone, IAEA, INDC(NDS)-0833, 2021). A site's number counts its element's sites in the structure's order.", "Spin–orbit coupling is left out, which can move the gradients at and beside Ce and Os. In our tests it moved some heavy elements' by next to nothing, and Bi's in Bi₂Se₃ by over half.", "We haven't compared a gradient at Os with measurement, so the known error doesn't cover it.", "The gradients are those of the magnetic state, whose order, uneven filling of the orbitals or slight distortion can give a site a gradient or an asymmetry that the structure's symmetry forbids. Where it makes a site's atoms differ, the largest is given. An NQR line leaves out the hyperfine field of that order, which would split it.", "The remaining notes are on the crystal's structure and ground state.", "r²SCAN leaves the 4f electron of trivalent Ce at the Fermi level, which can make an insulator a metal. A partly filled 4f shell has several states in r²SCAN, and a calculation can end in one that is up to 0.1 eV per atom above the lowest.", "r²SCAN can give a metal moments that are too large, or that the real one lacks, and can choose the wrong order."], "caution": "Some of these results are doubtful; see the notes after them.", "structure": {"cell": {"a": 4.211, "c": 9.985}, "sites": [["Ce", "2a", 0, 0, 0], ["Os", "2a", 0, 0, 0.3391], ["Si", "2a", 0, 0, 0.5734], ["Si", "4b", 0, 0.5, 0.2314]], "relaxed_in": "r²SCAN", "starting_structure": "a calculated one from the Materials Project"}, "values": {"sites": {"Ce": {"Vzz_1e21_V_per_m2": null}, "Os": {"Vzz_1e21_V_per_m2": -11.2, "asymmetry": 0.0, "Vzz_axis": "along c (towards a neighbouring Si)", "isotope": "189Os", "quadrupole_coupling_size_MHz": 233, "highest_NQR_line_MHz": 116}, "Si1": {"Vzz_1e21_V_per_m2": -4.1, "asymmetry": 0.0}, "Si2": {"Vzz_1e21_V_per_m2": 7.46, "asymmetry": 0.32}}}, "ground_state": {"method": "r²SCAN", "program": "dft", "energy_above_hull_meV_per_atom": 0, "magnetic_order": "antiferromagnetic", "kind_of_order_is_decided_in_this_method": false}, "notes_on_the_results": {"notes": ["In 10²¹ V/m², Vzz comes out as +2.45 (asymmetry 0.00) at Ce. That isn't given as a value, since the f shell may be partly filled, and this calculation can't be relied on for which of its orbitals are filled.", "By Löwdin's projections in the DFT code, Os's d orbitals hold 7.29 electrons, and dxy + dx²−y² − (dxz + dyz)/2 − dz² is −0.03, with z along the axis of Vzz. These counts move charge from anions to cations, so they compare only between sites with like neighbours, and to about 0.03 electron. A positive imbalance makes Vzz more positive, but uneven p orbitals, which aren't counted, often outweigh it.", "At Si1 and Si2, a coarser mesh of k-points may change the gradient by up to a quarter, or by 0.04 × 10²¹ V/m² where it is small.", "The remaining notes are on the crystal's structure and ground state.", "The magnetic order is undecided, since the lowest states are too close to rank with confidence."]}, "run_times": {"this_property": ["r²SCAN single point with electric field gradients (10 atoms, 2,250 k-points, spin-polarised): 2.5 min on 4 vCPUs (Intel Xeon).", "r²SCAN single point with electric field gradients on a coarser k-mesh as a check (10 atoms, 1,024 k-points, spin-polarised): 2.9 min on 4 vCPUs (Intel Xeon).", "r²SCAN single point (10 atoms, 486 k-points, spin-polarised): 2.6 min on 4 vCPUs (AMD EPYC).", "Together these used 32 vCPU-minutes."]}}